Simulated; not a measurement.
{"formula": "La3Zn4Ge4", "space_group": "C2/m", "property": "relaxed structure and formation energy", "method": {"name": "r²SCAN", "program": "dft", "known_error": "On alloys and other crystals with few anions or none in our tests, it missed measured formation enthalpies by 0.05 eV per atom and volumes by 1.5% on average. Its competing phases and elements may have used any of our builds. Put on one zero, their energies agreed within 0.13 meV per atom in nine of ten, but about one magnetic run in fifty ended in another state."}, "notes": ["A learned potential took the relaxation's first steps, and DFT finished it. No distortion of lower symmetry was looked for, except any that an order of spins or orbitals brings, so the crystal may be unstable against one.", "The hull is built from a list of measured and predicted phases of these elements, in the same method. Most of those were relaxed by a learned potential and then loosely by DFT, which in a few left the potential's cell as it was.", "The states at the Fermi level are averaged over about 0.1 eV.", "A label such as La1 counts that element's sites, in the structure's order.", "The formation energy is relative to double hcp La, hcp Zn and diamond Ge."], "structure": {"cell": {"a": 15.671, "b": 4.309, "c": 7.301, "beta": 106.37}, "sites": [["La", "2a", 0, 0, 0], ["La", "4i", 0.1408, 0, 0.584], ["Zn", "4i", 0.3434, 0, 0.065], ["Zn", "4i", 0.3547, 0, 0.7249], ["Ge", "4i", 0.2072, 0, 0.1822], ["Ge", "4i", 0.496, 0, 0.3222]], "relaxed_in": "r²SCAN", "before_relaxation": {"source": "a calculated one from the Alexandria database", "space_group": "C2/m", "cell": {"a": 15.803, "b": 4.328, "c": 7.319, "beta": 107.08}, "sites": [["La", "2a", 0, 0, 0], ["La", "4i", 0.1393, 0, 0.5875], ["Zn", "4i", 0.3432, 0, 0.0619], ["Zn", "4i", 0.3527, 0, 0.7159], ["Ge", "4i", 0.2084, 0, 0.1861], ["Ge", "4i", 0.4963, 0, 0.3217]]}}, "values": {"formation_energy_eV_per_atom": -0.667, "energy_above_hull_meV_per_atom": 27, "cohesive_energy_eV_per_atom": 3.68, "band_gap_eV": 0.0, "states_at_fermi_level_per_eV_per_atom": 0.27, "unenhanced_sommerfeld_coefficient_mJ_per_K2_per_mol_of_atoms": 0.63, "density_g_per_cm3": 6.8, "volume_Å3_per_atom": 21.5, "magnetic_order": "none", "dimensions_of_bonding": 3, "is_polar": false, "nearest_neighbours_Å": {"Zn–Ge": 2.46, "La–Zn": 3.13, "La–Ge": 3.14}, "neighbours": {"La1": "6 Ge (2 at 3.14 and 4 at 3.20 Å) and 8 Zn (4 at 3.36 and 4 at 3.40 Å)", "La2": "5 Zn (2 at 3.13, 1 at 3.22 and 2 at 3.30 Å) and 7 Ge at 3.25 to 3.38 Å", "Zn1": "4 Ge (1 at 2.51, 1 at 2.59 and 2 at 2.78 Å), 1 Zn at 2.54 Å and 4 La (2 at 3.30 and 2 at 3.40 Å)", "Zn2": "3 Ge (1 at 2.46 and 2 at 2.53 Å), 1 Zn at 2.54 Å and 5 La (2 at 3.13, 1 at 3.22 and 2 at 3.36 Å)", "Ge1": "5 Zn (1 at 2.51, 2 at 2.53 and 2 at 2.78 Å) and 4 La (1 at 3.14, 2 at 3.31 and 1 at 3.38 Å)", "Ge2": "2 Zn at 2.46 and 2.59 Å, 1 Ge at 2.56 Å and 6 La (2 at 3.20, 2 at 3.25 and 2 at 3.32 Å)"}, "lowest_mixture_of_other_formulas": [{"formula": "La3Zn2Ge4", "space_group": "C2/m", "share_of_atoms": 0.491, "formation_energy_eV_per_atom": -0.809, "structure_is_from": "Alexandria"}, {"formula": "La2Zn6Ge3", "space_group": "P-62m", "share_of_atoms": 0.4, "formation_energy_eV_per_atom": -0.513, "structure_is_from": "the Materials Project"}, {"formula": "LaZnGe", "space_group": "P6_3/mmc", "share_of_atoms": 0.109, "formation_energy_eV_per_atom": -0.802, "structure_is_by_analogy": true}], "energy_above_that_mixture_meV_per_atom": 23}, "notes_on_the_results": {"notes": ["The crystal lies 27 meV per atom above another structure of this formula, one from OQMD in space group Immm. That structure has a formation energy of −0.694 eV per atom and 21.4 Å³ per atom, and is listed with 11 atoms in its primitive cell. On its own mesh of k-points, that structure's gap is zero in r²SCAN.", "No lower state came from starting with parallel spins."]}, "run_times": {"relaxation_and_ground_state": ["The learned potential PET-MAD, first guess at the structure, which DFT may not use (11 atoms): 12 s on 4 vCPUs (AMD EPYC).", "r²SCAN single point, 2 runs (11 atoms): 17 s (48 k-points, spin-polarised) and 17 s (160 k-points, light settings) on 4 vCPUs (AMD EPYC).", "r²SCAN single point, 3 runs (11 atoms): from 11 s (160 k-points, spin-polarised, light settings) to 13 s (432 k-points) on 16 vCPUs (AMD EPYC), summing to 37 s.", "r²SCAN relaxation (11 atoms, 160 k-points, 6 steps): 12 s on 16 vCPUs (AMD EPYC).", "r²SCAN single point with band energies (11 atoms, 200 k-points, bands at 282 k-points): 17 s on 16 vCPUs (AMD EPYC).", "Together these used 21 vCPU-minutes."]}}